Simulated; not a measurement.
{"formula": "NbAu2", "space_group": "P6/mmm", "property": "relaxed structure and ground state", "method": {"name": "r²SCAN0", "program": "dft", "in_general": "The crystal is relaxed with density functional theory in a plane-wave PAW code, using r²SCAN0, a hybrid of r²SCAN with a quarter of exact exchange, with spin. DFT starts from a learned potential's guess (PET-MAD or PET-OMat) where that lies near the starting structure, and from the starting structure too where the guess goes far. A few collinear magnetic orders are tried wherever a moment survives, and the relaxation keeps the starting symmetry unless such an order lowers it. All this is at 0 K, for perfectly ordered crystals, without zero-point energy, spin–orbit coupling, a Hubbard U or long-range dispersion forces. Here r²SCAN relaxes each crystal first and searches its magnetic orders. r²SCAN0 then relaxes it again on a coarser k-mesh, and its energy is corrected to the usual mesh by the change that r²SCAN shows between the two. In HSE06, where we tested it, that leaves an error of about 2 meV per atom in an insulator, and up to 20 in a metal. Where both functionals give a crystal no moments and a gap of over 0.15 eV, and r²SCAN shows that the coarser mesh displaces its structure, that is corrected in the same way."}, "notes": ["r²SCAN0 began from r²SCAN's result, and ran on a coarser k-mesh. Its energy is corrected to the usual mesh by the change that r²SCAN shows between the two, which in a metal leaves it uncertain by 5 to 20 meV per atom."], "structure": {"cell": {"a": 4.65, "c": 2.708}, "sites": [["Nb", "1a", 0, 0, 0], ["Au", "2d", "1/3", "2/3", 0.5]], "relaxed_in": "r²SCAN0", "starting_structure": "a measured one from the Crystallography Open Database", "before_relaxation": {"space_group": "P6/mmm", "cell": {"a": 4.61, "c": 2.72}, "sites": [["Nb", "1a", 0, 0, 0], ["Au", "2d", "1/3", "2/3", 0.5]]}}, "values": {"volume_Å3_per_atom": 16.9, "density_g_per_cm3": 15.94, "formation_energy_eV_per_atom": -0.159, "band_gap_eV": 0.0, "magnetic_order": "none"}, "measured": ["Measured at an unlisted temperature: a = 4.610 Å and c = 2.720 Å (Naturwissenschaften 47, 512, 1960; COD 1510446). The relaxed volume is 1.3% larger."], "notes_on_the_results": {"notes": ["Relaxed NbAu₂: space group P6/mmm, 3 atoms in the primitive cell, 16.90 Å³ per atom, 15.94 g/cm³", "Neighbours: Nb has 2 Nb at 2.71 Å (180° apart) and 12 Au at 3.01 Å. Au has 5 Au (3 at 2.68 and 2 at 2.71 Å) and 6 Nb at 3.01 Å.", "Formation energy: −0.159 eV per atom, from bcc Nb (space group Im-3m) and fcc Au (space group Fm-3m).", "Magnetism: no moments. No lower state with moments came from a search in r²SCAN, or from a start with high spins in r²SCAN0.", "r²SCAN had relaxed the crystal to 17.20 Å³ per atom.", "Band gap (r²SCAN0): none, so it is a metal."]}, "run_times": {"this_calculation": ["r²SCAN single point, 6 runs (3 atoms): from 3 s (539 k-points) to 14 s (832 k-points, spin-polarised, light settings) on 4 vCPUs, summing to 41 s.", "r²SCAN relaxation, 3 runs (3 atoms): from 9 s (896 k-points, spin-polarised, 5 steps) to 36 s (4,704 k-points, 4 steps) on 4 vCPUs, summing to 55 s.", "r²SCAN0 single point, 3 runs (3 atoms, 539 k-points): from 22 s to 80 s (spin-polarised) on 16 vCPUs (AMD EPYC), summing to 2.9 min.", "r²SCAN0 relaxation (3 atoms, 539 k-points, 6 steps): 1.8 min on 16 vCPUs (AMD EPYC).", "Together these used 81 vCPU-minutes."]}}